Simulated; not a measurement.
{"formula": "MnFeIr6", "space_group": "P4/mmm", "property": "magnetic moments under pressure", "method": {"name": "r²SCAN, from cells of slightly less and more volume with the shape and atoms relaxed, at 0 K", "program": "dft", "known_error": "In our tests of r²SCAN on three strongly magnetic metals, the net moment's fall with pressure was within 12% of the measured one in two of them, but three times too small in YFe₂, and in 29 crystals whose d ln m/d ln V was 1 or more, another meta-GGA found no magnetic order in half, and typically differed by a factor of two in the rest."}, "notes": ["The values leave out spin–orbit coupling.", "The remaining notes are on the crystal's structure and ground state.", "r²SCAN puts the magnetic metals Cr, Fe and Co too low in energy beside many of their compounds, so one that has been made can seem unstable, most of all where that element is among its competing phases.", "r²SCAN can give a metal moments that are too large, or that the real one lacks, and can choose the wrong order."], "structure": {"cell": {"a": 3.816, "c": 7.617}, "sites": [["Mn", "1a", 0, 0, 0], ["Fe", "1b", 0, 0, 0.5], ["Ir", "1c", 0.5, 0.5, 0], ["Ir", "1d", 0.5, 0.5, 0.5], ["Ir", "4i", 0, 0.5, 0.2517]], "relaxed_in": "r²SCAN", "starting_structure": "a calculated one from the Alexandria database"}, "values": {"log_moment_slope_with_log_volume": 1.15, "hydrostatic_bulk_modulus_GPa": 294}, "ground_state": {"method": "r²SCAN", "program": "dft", "energy_above_hull_meV_per_atom": 22, "magnetic_order": "ferrimagnetic"}, "notes_on_the_results": {"notes": ["With 2% less and more volume (steps of 0.02 in ln V), and the shape and atoms relaxed, in the same magnetic order, the pressure changes by +6.16 and −5.59 GPa, which is a bulk modulus of 294 GPa. Each 1% of volume changes a by 0.34% and c by 0.32%.", "The integral of the spin density's size, which is 1.05 μB per atom, changes by −2.34% when squeezed and by +2.25% when stretched, so d ln m/d ln V is 1.15. The net moment changes by −0.026 and +0.027 μB per formula unit."]}, "run_times": {"this_property": ["r²SCAN relaxation in a fixed cell, 5 runs (8 atoms, 810 k-points, spin-polarised): from 14 s (1 step) to 24 s (3 steps) on 16 vCPUs (Intel Xeon), summing to 97 s."]}}